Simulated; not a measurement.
{"formula": "Zr2Fe3Ni4", "space_group": "C2/m", "property": "magnetic ground state among collinear orders", "method": {"name": "r²SCAN", "program": "dft", "known_error": "On metals of V to Ni other than oxides and halides in our tests, it told rightly whether a magnet has a net moment or is an antiferromagnet in 82 of 96, made strong magnets' net moments 14% too large on average, and gave moments to 13 of 22 that have no magnetic order. Its competing phases and elements may have used any of our builds. Put on one zero, their energies agreed within 0.13 meV per atom in nine of ten, but about one magnetic run in fifty ended in another state."}, "notes": ["The moments are spins alone, and a site's is that within a sphere whose radius is about 0.4 of its atom's shortest bond.", "A label such as Fe1 counts that element's sites, in the structure's order.", "Moments that are too large can reverse the polarisation's sign, as they do in iron.", "r²SCAN puts the magnetic metals Cr, Fe and Co too low in energy beside many of their compounds, so one that has been made can seem unstable, most of all where that element is among its competing phases.", "In our tests r²SCAN made most magnetic metals' net moments too large, a few by over half. A weak moment can be several times too large, and even a large one may not be real."], "caution": "Some of these results are doubtful; see the notes after them.", "values": {"magnetic_order": "ferromagnetic", "kind_of_order_is_decided_in_this_method": false, "net_moment_μB_per_formula_unit": 7.74, "magnetisation_T": 0.75, "site_moments_μB": {"Zr": -0.28, "Fe1": 2.48, "Fe2": 2.57, "Ni": 0.42}, "spin_polarisation_at_fermi_level_percent": -33, "list_of_orders": [{"order": "parallel spins", "energy_meV_per_magnetic_atom": 0}, {"order": "spins opposed in none of the Fe2–Fe2 pairs at 2.36 Å, none of the Fe1–Fe2 pairs at 2.39 Å and all of the Fe2–Fe2 pairs at 6.10 Å", "energy_meV_per_magnetic_atom": 10.7}, {"order": "spins opposed in half of the Fe2–Fe2 pairs at 2.36 Å, 1/4 of the Fe1–Fe2 pairs at 2.39 Å and half of the Fe2–Fe2 pairs at 6.10 Å", "energy_meV_per_magnetic_atom": 129}, {"order": "spins opposed in all of the Fe2–Fe2 pairs at 2.36 Å, half of the Fe1–Fe2 pairs at 2.39 Å and all of the Fe2–Fe2 pairs at 6.10 Å", "energy_meV_per_magnetic_atom": 243}]}, "structure": {"cell": {"a": 4.716, "b": 8.327, "c": 6.417, "beta": 108.35}, "sites": [["Zr", "4i", 0.3751, 0, 0.7181], ["Fe", "2a", 0, 0, 0], ["Fe", "4e", 0.25, 0.25, 0], ["Ni", "8j", 0.1425, 0.1649, 0.3404]], "relaxed_in": "r²SCAN", "starting_structure": "a calculated one, made by putting other elements into a structure from the Materials Project or the Crystallography Open Database and relaxing it with the learned potential PET-OMat"}, "ground_state": {"method": "r²SCAN", "program": "dft", "energy_above_hull_meV_per_atom": 57}, "notes_on_the_results": {"notes": ["By their coarse meshes of k-points, the list's energies can be several meV off.", "The polarisation is averaged over about 0.1 eV, and is negative since it favours the minority spin.", "The magnetic order is undecided, since the lowest states are too close to rank with confidence. One of them has opposed spins and no net moment, and the values are for another. The opposed moments on Zr are too small to count in the order's name, and over 0.5 μB they would make it ferrimagnetic.", "This is the lowest state found from 13 collinear starts. The list's distances and energies, per Fe, are from rougher runs with fewer k-points, on the structure relaxed from parallel spins. With the two compared states relaxed and with the full k-points, the best other state lies 4.0 meV per Fe higher. The list leaves out further states, from +134 up.", "The best other state, which lay at +10.7 meV per Fe in the rougher runs, has relaxed into a structure that differs from the ground state's by a strain of up to 2.0% and shifts of up to 0.07 Å. A start with parallel spins that is relaxed from there reaches no clearly lower form."]}}